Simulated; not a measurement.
{"formula": "Nd2MgRuO6", "space_group": "P2_1/c", "property": "magnetic ground state among collinear orders", "method": {"name": "r²SCAN", "program": "our DFT code", "known_error": "On insulators without a U in our tests, it told rightly whether a magnet has a net moment or is an antiferromagnet in 124 of 135, missed measured ordered moments by 0.4 μB on average, and gave an order to 9 of 22 that really have none. Its competing phases and elements may have used one too. Put on one zero, their energies agreed within 0.13 meV per atom in nine of ten, but about one magnetic run in fifty ended in another state."}, "notes": ["The moments are spins alone, and a site's is that within a sphere whose radius is about 0.4 of its atom's shortest bond. That holds only a third to three quarters of a 4d or 5d ion's spin.", "A label such as O1 counts that element's sites, in the structure's order.", "Nd is calculated as trivalent, with its 4f electrons held in the core, so their moment and levels are left out. Its PAW file is pslibrary's, regenerated with an added f projector that was set by agreement with VASP."], "caution": "Some of these results are doubtful; see the notes after them.", "values": {"magnetic_order_without_4f_moments": "ferromagnetic", "kind_of_order_is_decided_in_this_method": false, "net_moment_without_4f_moments_μB_per_formula_unit": 2.0, "magnetisation_without_4f_moments_T": 0.19, "site_moments_without_4f_moments_μB": {"Ru": 1.15, "O1": 0.08, "O2": 0.07, "O3": 0.04}, "list_of_orders": [{"order": "parallel spins", "energy_meV_per_magnetic_atom": 0}, {"order": "spins opposed in all of the Ru–Ru pairs at 5.47 Å, none at 5.51 Å and none at 5.69 Å", "energy_meV_per_magnetic_atom": 3.1}, {"order": "spins opposed in half of the Ru–Ru pairs at 5.47 Å, half at 5.51 Å and none at 5.69 Å", "energy_meV_per_magnetic_atom": 3.3}, {"order": "spins opposed in none of the Ru–Ru pairs at 5.47 Å, half at 5.51 Å and none at 5.69 Å", "energy_meV_per_magnetic_atom": 3.9}]}, "structure": {"cell": {"a": 5.47, "b": 5.692, "c": 9.437, "beta": 124.7}, "sites": [["Nd", "4e", 0.267, 0.0626, 0.7509], ["Mg", "2a", 0, 0, 0], ["Ru", "2d", 0.5, 0, 0.5], ["O", "4e", 0.1612, 0.0222, 0.2547], ["O", "4e", 0.2488, 0.6984, 0.0451], ["O", "4e", 0.3524, 0.2057, 0.0512]], "relaxed_in": "r²SCAN", "starting_structure": "a calculated one from the Open Quantum Materials Database"}, "ground_state": {"method": "r²SCAN", "program": "our DFT code", "energy_above_hull_meV_per_atom": 0}, "notes_on_the_results": {"notes": ["By their coarse meshes of k-points, the list's energies can be several meV off.", "The magnetic order is undecided, since the lowest states are too close to rank with confidence. One of them has opposed spins and no net moment, and the values are for another.", "This is the lowest state found from ten collinear starts. The list's distances and energies, per Ru, are from rougher runs with fewer k-points, on the structure relaxed from parallel spins. With the two compared states relaxed and with the full k-points, the best other state lies 0.5 meV per Ru higher. In the rougher runs, an opposed order at +3.9 meV per Ru has a gap in r²SCAN that is 0.07 eV wider than parallel spins'. The list leaves out further states, from +4.9 up.", "Without a U, the gap in r²SCAN of a compound with moments on an open d shell can be several times too narrow.", "The ground state leaves out spin–orbit coupling, which is strong on Ru, and can change or remove the moments, and with them the order and any gap."]}}